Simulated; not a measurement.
{"formula": "Sr4SnSi3", "space_group": "Pmm2", "property": "band gap", "method": {"name": "HSE06, without phonons or spin–orbit coupling", "program": "dft", "known_error": "In our tests HSE06 closed several narrow gaps, of up to 0.3 eV, and an optical one of 0.75 eV. A zero can also be false where the real crystal has a lower symmetry."}, "values": {"band_gap_eV": 0.0, "band_gap_with_spin_orbit_eV": null}, "structure": {"cell": {"a": 4.186, "b": 4.894, "c": 11.532}, "sites": [["Sr", "1a", 0, 0, 0], ["Sr", "1b", 0, 0.5, 0.4841], ["Sr", "1c", 0.5, 0, 0.2649], ["Sr", "1d", 0.5, 0.5, 0.7728], ["Sn", "1a", 0, 0, 0.6982], ["Si", "1b", 0, 0.5, 0.1927], ["Si", "1c", 0.5, 0, 0.5506], ["Si", "1d", 0.5, 0.5, 0.0683]], "relaxed_in": "r²SCAN", "starting_structure": "a calculated one, made by putting other elements into a structure from the Materials Project or the Crystallography Open Database and relaxing it with the learned potential PET-OMat"}, "ground_state": {"method": "r²SCAN", "program": "dft", "energy_above_hull_meV_per_atom": 32, "band_gap_eV": 0.0, "band_gap_with_spin_orbit_eV": 0.0, "magnetic_order": "none"}, "notes_on_the_results": {"notes": ["HSE06 with spin–orbit coupling wasn't run, since so plain a metal would have no gap with it either."]}, "run_times": {"this_property": ["HSE06 single point with band energies (8 atoms, 72 k-points, bands at 5 k-points): 22 s on 16 vCPUs (AMD EPYC)."]}}